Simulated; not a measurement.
{"material": "amorphous Si₀.₈B₀.₂O₁.₉ on Si", "family": "amorphous insulators on silicon, germanium and other cubic channels", "design": {"channel": "Si", "host": "Si", "guest": "B", "share": 0.2, "nitrogen": 0}, "what": "one cell of amorphous Si₀.₈B₀.₂O₁.₉", "formula": "B8O76Si32", "method": "Quenched from the melt with the learned potential PET-MAD, which also gave the vibrations, and relaxed with its cell in r²SCAN (our DFT code). The gap with vibrations is from one snapshot, so its difference from the gap at rest is noisy. A gap is at Γ. It passes over one filled level for every 20 anions, and up to as many empty ones that are spread over fewer than ten atoms. The optical permittivity is from r²SCAN in VASP.", "check_against_measurements": {"summary": "This method failed its check, against internal photoemission from one group on 12 channels and photoemission from seven groups on silicon. Between channels, a change in the insulator's conduction edge over the channel's valence edge was 0.68 eV off (root mean square), where 0.5 was allowed and predicting no change gives 0.70. A change of insulator was 0.69 eV off for electrons, against 0.64, and 0.87 for holes, against 0.92. Without silica, both were about twice as far off as predicting no change. Against internal photoemission, the conduction edges of insulators other than silica lay 0.5 eV too low on silicon, on average, and 0.5 eV too high on germanium. Barriers for holes were 0.7 eV too high on average, and Al₂O₃'s and HfO₂'s on silicon 0.9 to 2.3 eV too high. Nine of the alloy channels weren't compared, SiGe among them. The channel's gap, which the barrier for electrons subtracts, is unchecked, as are the density, the permittivity and the bonds.", "properties": {}}, "caveats": ["By our own rule, a cell is partly crystallised if its cations' strongest Bragg peak is over half a perfect crystal's. Glassy ones have 0.15 to 0.4 of it, and some lie between.", "The hybrid's gaps of these glasses can miss those of real films by about 2 eV either way. Silica's is 9.9 eV against a measured 8.9 (Afanas'ev and Stesmans, 2000)."], "quench_ps": 13.8, "partly_crystallised": false, "density_g_cm3": 2.276, "optical_permittivity_zz": 2.203, "gap_ev": {"r2scan": 6.315, "hse06": 7.459, "dielectric_dependent_pbe0": 10.373, "dielectric_dependent_pbe0_with_vibrations": 9.883}, "cations": {"B": {"anions_around": 2.875, "median_bond_angstrom": 1.362}, "Si": {"anions_around": 4.0, "median_bond_angstrom": 1.621}}, "largest_force_left_ev_angstrom": 0.039, "structure_from_learned_potential": {"lattice_angstrom": [[11.697, 0.0, 0.0], [0.0, 11.697, 0.0], [0.0, 0.0, 11.697]], "sites_fractional": [["O", 0.4098, 0.1272, 0.1786], ["O", 0.9925, 0.8267, 0.469], ["O", 0.7489, 0.8829, 0.0651], ["O", 0.2855, 0.7749, 0.249], ["O", 0.6112, 0.3616, 0.5015], ["O", 0.682, 0.1508, 0.5058], ["O", 0.8906, 0.7176, 0.0964], ["Si", 0.7227, 0.6388, 0.5502], ["O", 0.5904, 0.6098, 0.5179], ["O", 0.6835, 0.9547, 0.3976], ["O", 0.5574, 0.8519, 0.8199], ["O", 0.4865, 0.0385, 0.4716], ["O", 0.2166, 0.4759, 0.7118], ["O", 0.349, 0.7465, 0.995], ["Si", 0.1763, 0.5171, 0.8384], ["O", 0.2824, 0.539, 0.9267], ["Si", 0.3702, 0.6994, 0.6654], ["Si", 0.2893, 0.8245, 0.8973], ["O", 0.816, 0.5577, 0.4855], ["O", 0.5719, 0.7565, 0.3525], ["O", 0.0888, 0.0318, 0.0356], ["Si", 0.2911, 0.1217, 0.2497], ["Si", 0.5464, 0.1164, 0.1705], ["Si", 0.6377, 0.5733, 0.0231], ["Si", 0.6122, 0.0695, 0.4188], ["O", 0.8586, 0.3213, 0.1724], ["Si", 0.2045, 0.8755, 0.2955], ["O", 0.9137, 0.9257, 0.6532], ["O", 0.6368, 0.9908, 0.9414], ["B", 0.9961, 0.6845, 0.0895], ["Si", 0.9539, 0.4044, 0.872], ["Si", 0.9757, 0.3555, 0.1059], ["O", 0.0718, 0.8335, 0.2828], ["O", 0.1519, 0.8447, 0.9177], ["O", 0.013, 0.7202, 0.6665], ["O", 0.444, 0.3475, 0.3517], ["B", 0.6585, 0.9547, 0.0505], ["O", 0.5908, 0.9879, 0.1384], ["O", 0.5017, 0.5721, 0.9929], ["O", 0.7129, 0.2349, 0.9068], ["Si", 0.7939, 0.226, 0.794], ["O", 0.9158, 0.279, 0.8294], ["B", 0.6504, 0.9132, 0.8543], ["O", 0.1817, 0.5829, 0.3052], ["O", 0.8192, 0.5183, 0.2642], ["B", 0.4614, 0.9869, 0.5722], ["O", 0.3388, 0.9565, 0.8924], ["O", 0.244, 0.9923, 0.2362], ["O", 0.7496, 0.8903, 0.8004], ["Si", 0.277, 0.0798, 0.861], ["Si", 0.1164, 0.4612, 0.3089], ["Si", 0.7556, 0.4111, 0.1998], ["B", 0.0067, 0.6823, 0.777], ["O", 0.9549, 0.6775, 0.3384], ["O", 0.21, 0.3736, 0.3574], ["O", 0.3126, 0.7481, 0.7823], ["O", 0.4089, 0.3694, 0.7526], ["Si", 0.3379, 0.4406, 0.6577], ["O", 0.7091, 0.5915, 0.905], ["O", 0.0915, 0.4131, 0.8706], ["Si", 0.3221, 0.3151, 0.4106], ["Si", 0.0114, 0.8432, 0.6036], ["O", 0.346, 0.5823, 0.1489], ["O", 0.6012, 0.2, 0.0739], ["O", 0.0946, 0.6514, 0.0793], ["O", 0.5348, 0.2126, 0.6614], ["Si", 0.6927, 0.8201, 0.3812], ["B", 0.6088, 0.2192, 0.9578], ["O", 0.9246, 0.4359, 0.004], ["O", 0.3925, 0.623, 0.373], ["O", 0.329, 0.3604, 0.5434], ["O", 0.1486, 0.0457, 0.819], ["O", 0.548, 0.9557, 0.6459], ["Si", 0.4535, 0.2404, 0.7697], ["O", 0.1347, 0.902, 0.6276], ["B", 0.0062, 0.7785, 0.3641], ["O", 0.5112, 0.2291, 0.8947], ["Si", 0.7679, 0.7678, 0.138], ["O", 0.6661, 0.681, 0.1066], ["O", 0.5926, 0.1349, 0.2995], ["Si", 0.3675, 0.6093, 0.0142], ["O", 0.287, 0.7455, 0.5652], ["O", 0.5793, 0.5218, 0.3264], ["O", 0.8786, 0.4874, 0.7902], ["O", 0.3516, 0.9607, 0.6034], ["O", 0.3502, 0.1484, 0.7673], ["Si", 0.8613, 0.9667, 0.7733], ["O", 0.3971, 0.5657, 0.6446], ["O", 0.1935, 0.1911, 0.1807], ["Si", 0.5754, 0.3892, 0.3686], ["O", 0.7447, 0.7665, 0.4981], ["Si", 0.8037, 0.6034, 0.8056], ["O", 0.9522, 0.9483, 0.8755], ["O", 0.7402, 0.6318, 0.686], ["O", 0.7404, 0.2888, 0.6809], ["O", 0.4919, 0.7629, 0.6526], ["O", 0.7738, 0.7965, 0.2719], ["Si", 0.3014, 0.6395, 0.267], ["Si", 0.6437, 0.2562, 0.587], ["Si", 0.0826, 0.9657, 0.9129], ["Si", 0.2505, 0.8793, 0.5568], ["O", 0.6838, 0.4598, 0.09], ["B", 0.5326, 0.8561, 0.7066], ["O", 0.2266, 0.9053, 0.4267], ["O", 0.0672, 0.4194, 0.1866], ["O", 0.6714, 0.3391, 0.283], ["O", 0.9039, 0.6962, 0.8349], ["O", 0.8171, 0.0954, 0.7605], ["O", 0.3041, 0.1795, 0.3768], ["Si", 0.529, 0.6311, 0.394], ["Si", 0.8969, 0.5564, 0.373], ["O", 0.2521, 0.1658, 0.9686], ["O", 0.0048, 0.471, 0.3921], ["Si", 0.1427, 0.1597, 0.0562], ["O", 0.0968, 0.6292, 0.826], ["O", 0.0369, 0.248, 0.044]]}, "structure_after_r2scan": {"lattice_angstrom": [[11.62, 0.027, -0.166], [0.027, 11.936, -0.154], [-0.166, -0.154, 11.582]], "sites_fractional": [["O", 0.4071, 0.118, 0.1798], ["O", 0.9879, 0.8286, 0.4643], ["O", 0.7386, 0.8705, 0.0609], ["O", 0.2826, 0.7753, 0.2517], ["O", 0.6144, 0.3577, 0.5025], ["O", 0.6777, 0.1467, 0.5132], ["O", 0.8899, 0.7182, 0.0993], ["Si", 0.7288, 0.6426, 0.5534], ["O", 0.5971, 0.6088, 0.5177], ["O", 0.6763, 0.95, 0.4041], ["O", 0.5632, 0.8454, 0.8147], ["O", 0.4806, 0.0358, 0.4728], ["O", 0.2123, 0.4723, 0.7079], ["O", 0.3565, 0.7517, 0.9962], ["Si", 0.174, 0.5242, 0.8326], ["O", 0.2831, 0.5491, 0.921], ["Si", 0.3687, 0.6984, 0.663], ["Si", 0.2972, 0.8296, 0.898], ["O", 0.8262, 0.5649, 0.4914], ["O", 0.5776, 0.7481, 0.3494], ["O", 0.0871, 0.0364, 0.0307], ["Si", 0.2895, 0.1167, 0.2521], ["Si", 0.545, 0.1113, 0.1714], ["Si", 0.6391, 0.5706, 0.0264], ["Si", 0.6076, 0.065, 0.4232], ["O", 0.8595, 0.3215, 0.1703], ["Si", 0.1998, 0.8749, 0.2953], ["O", 0.9106, 0.9399, 0.6417], ["O", 0.6386, 0.9888, 0.9381], ["B", 0.9951, 0.6858, 0.0853], ["Si", 0.9518, 0.4092, 0.8711], ["Si", 0.9748, 0.3558, 0.1041], ["O", 0.0669, 0.8307, 0.278], ["O", 0.1594, 0.8493, 0.9183], ["O", 0.9915, 0.7335, 0.6684], ["O", 0.4458, 0.3418, 0.349], ["B", 0.6548, 0.9496, 0.0474], ["O", 0.5896, 0.9858, 0.1358], ["O", 0.5029, 0.5737, 0.9914], ["O", 0.7193, 0.2325, 0.9193], ["Si", 0.794, 0.2268, 0.8023], ["O", 0.9172, 0.2837, 0.8299], ["B", 0.6539, 0.9122, 0.8491], ["O", 0.185, 0.5828, 0.3026], ["O", 0.8185, 0.5143, 0.2697], ["B", 0.4592, 0.981, 0.5714], ["O", 0.3455, 0.96, 0.8947], ["O", 0.24, 0.9899, 0.24], ["O", 0.7514, 0.896, 0.791], ["Si", 0.2811, 0.0801, 0.8623], ["Si", 0.1206, 0.4637, 0.3089], ["Si", 0.7556, 0.4087, 0.2009], ["B", 0.0025, 0.688, 0.7754], ["O", 0.957, 0.6747, 0.3361], ["O", 0.2146, 0.3754, 0.3535], ["O", 0.3191, 0.7542, 0.7812], ["O", 0.4055, 0.3708, 0.7575], ["Si", 0.3368, 0.4411, 0.6594], ["O", 0.7113, 0.5912, 0.9106], ["O", 0.0888, 0.4271, 0.8713], ["Si", 0.3248, 0.3139, 0.4091], ["Si", 0.0043, 0.8488, 0.6006], ["O", 0.3478, 0.5894, 0.1463], ["O", 0.5985, 0.1944, 0.0781], ["O", 0.0929, 0.6525, 0.069], ["O", 0.5258, 0.2162, 0.6577], ["Si", 0.6938, 0.8186, 0.3844], ["B", 0.612, 0.2185, 0.9634], ["O", 0.9214, 0.4361, 0.0044], ["O", 0.3953, 0.6264, 0.3736], ["O", 0.3335, 0.3614, 0.5429], ["O", 0.1527, 0.0433, 0.8164], ["O", 0.5497, 0.9471, 0.6416], ["Si", 0.451, 0.2437, 0.7707], ["O", 0.132, 0.8972, 0.6315], ["B", 0.0038, 0.7773, 0.3599], ["O", 0.5169, 0.2348, 0.8943], ["Si", 0.7667, 0.7655, 0.1412], ["O", 0.6683, 0.6732, 0.1172], ["O", 0.5925, 0.1297, 0.3034], ["Si", 0.3703, 0.6161, 0.0123], ["O", 0.28, 0.7426, 0.5637], ["O", 0.5765, 0.5149, 0.3268], ["O", 0.8733, 0.4874, 0.7884], ["O", 0.3505, 0.9549, 0.6051], ["O", 0.3509, 0.1494, 0.7702], ["Si", 0.8616, 0.9721, 0.7667], ["O", 0.393, 0.5654, 0.6484], ["O", 0.1911, 0.1865, 0.1836], ["Si", 0.5769, 0.3855, 0.3684], ["O", 0.7473, 0.7677, 0.503], ["Si", 0.8038, 0.6035, 0.811], ["O", 0.9573, 0.9432, 0.8653], ["O", 0.7405, 0.6379, 0.6913], ["O", 0.733, 0.2867, 0.6912], ["O", 0.4902, 0.7589, 0.6436], ["O", 0.7771, 0.8028, 0.2753], ["Si", 0.3019, 0.6427, 0.2664], ["Si", 0.639, 0.2547, 0.5902], ["Si", 0.0871, 0.966, 0.9083], ["Si", 0.2462, 0.8751, 0.5592], ["O", 0.6817, 0.4565, 0.0898], ["B", 0.5348, 0.8494, 0.7004], ["O", 0.219, 0.904, 0.4292], ["O", 0.0673, 0.4222, 0.1853], ["O", 0.6732, 0.337, 0.2821], ["O", 0.9076, 0.6906, 0.8451], ["O", 0.819, 0.0989, 0.7671], ["O", 0.3048, 0.1799, 0.3791], ["Si", 0.5333, 0.6276, 0.3925], ["Si", 0.9023, 0.5576, 0.3761], ["O", 0.2528, 0.1659, 0.9706], ["O", 0.0127, 0.4757, 0.3956], ["Si", 0.1418, 0.1612, 0.0545], ["O", 0.1018, 0.6369, 0.8077], ["O", 0.0382, 0.2511, 0.0403]]}, "run_times": ["r²SCAN and HSE06 on the channel's crystal in our DFT code (8 atoms): 26 s on 16 vCPUs (Intel Xeon).", "melt, quench and vibrations of the glass with PET-MAD, 6 runs (116 atoms): 1,017 to 2,958 s each on 4 vCPUs (AMD EPYC, Intel Xeon).", "r²SCAN relaxation of the glass in our DFT code, 6 runs (116 atoms): 87 to 425 s each on 16 vCPUs (AMD EPYC, Intel Xeon).", "levels of the glass in our DFT code, once with HSE06 and twice with dielectric-dependent PBE0, 6 runs (116 atoms): 215 to 599 s each on 16 vCPUs (AMD EPYC, Intel Xeon).", "melt and quench of the insulator on the channel with PET-MAD, 10 runs (220 atoms): 550 to 1,357 s each on 16 vCPUs (AMD EPYC, Intel Xeon).", "r²SCAN relaxation of the stack in our DFT code, 10 runs (220 atoms): 122 to 231 s each on 16 vCPUs (Intel Xeon)."]}